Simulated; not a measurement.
{"formula": "CsRbC2", "space_group": "Pnma", "property": "spin–orbit splittings at the band edges", "method": {"name": "r²SCAN with spin–orbit coupling", "program": "dft", "known_error": "In our tests on 11 semiconductors with no atom heavier than tellurium, r²SCAN's split-off energies were typically 5% under the measured ones (in Carrier and Wei, arXiv:cond-mat/0403409), while its gaps are usually too narrow, and its spin splittings have had only one test against measurement (Sakano et al., arXiv:1205.3005)."}, "notes": ["The bands, and so the gap, were made self-consistent with spin–orbit coupling, with no atom moved.", "The crystal has an inversion, which with time reversal keeps every level twofold, so no band's spins are split.", "Coordinates of k are in the reciprocal axes of the conventional cell.", "The remaining notes are on the crystal's structure and ground state.", "The gap in r²SCAN is typically 20 to 30% too narrow, by our tests."], "values": {"r²SCAN_gap_without_the_coupling_eV": 3.81, "r²SCAN_gap_with_the_coupling_eV": 3.81, "valence_top_at": "near k = (0, 0.42, 0)", "conduction_bottom_at": "near k = (0, 0.5, 0.33)", "valence_spin_splitting_meV": 0, "valence_spin_splitting_coefficient_α_eV_Å": 0, "conduction_spin_splitting_meV": 0, "conduction_spin_splitting_coefficient_α_eV_Å": 0}, "structure": {"cell": {"a": 8.257, "b": 5.997, "c": 9.51}, "sites": [["Cs", "4c", 0.0292, 0.25, 0.1761], ["Rb", "4c", 0.1387, 0.25, 0.5885], ["C", "8d", 0.2371, 0.6449, 0.3941]], "relaxed_in": "r²SCAN", "starting_structure": "a calculated one from the Materials Project"}, "ground_state": {"method": "r²SCAN", "program": "dft", "energy_above_hull_meV_per_atom": 222, "magnetic_order": "none"}, "notes_on_the_results": {"notes": ["Without the coupling, neither edge is a threefold level that lies clear of the other bands, so no split-off energy is given."]}, "run_times": {"this_property": ["r²SCAN+SOC single point with band energies (16 atoms, 24 k-points, with a search for the band edges over many further k-points): 15 s on 16 vCPUs (AMD EPYC)."]}}